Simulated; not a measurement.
{"formula": "Sr2MgSi2O7", "space_group": "P-42_1m", "property": "an insulator's gap by self-consistent GW, the same whatever the starting functional", "method": {"name": "QSGW, starting from the crystal as relaxed in r²SCAN", "program": "VASP 6.6.1; our DFT code", "as_run": ["QSGW, by VASP on top of our DFT code's G₀W₀, on the structure that r²SCAN relaxed in our DFT code, without spin–orbit coupling or phonons. Starting from HSE06, the levels and orbitals are iterated in both G and the screening."], "by_quantity": ["band gap, least direct gap: QSGW"], "in_general": "Quasiparticle self-consistent GW iterates the levels and orbitals until they reproduce themselves, so it doesn't depend on the starting functional. Its screening lacks the attraction between electrons and holes and is too weak, so its gaps were 0.55 eV wider than measured ones on average over 154 crystals (Großmann and colleagues, 2025). Spin–orbit coupling and phonons, which both narrow gaps, are left out. Our DFT code calculates the first step and VASP the further cycles. Our own scripts extrapolate the first step in plane waves and k-points, add the cycles' change, corrected for their coarse mesh, and interpolate onto denser bands.", "caveats": ["Those differ slightly, which adds to the error of any difference between the runs, and can by itself fail a check."]}, "notes": ["QSGW, by VASP on top of our DFT code's G₀W₀, on the structure that r²SCAN relaxed in our DFT code, without spin–orbit coupling or phonons. Starting from HSE06, the levels and orbitals are iterated in both G and the screening."], "structure": {"cell": {"a": 8.013, "c": 5.163}, "sites": [["Sr", "4e", 0.1653, 0.6653, 0.492], ["Mg", "2a", 0, 0, 0], ["Si", "4e", 0.3613, 0.8613, 0.0561], ["O", "2c", 0, 0.5, 0.8369], ["O", "4e", 0.3601, 0.8601, 0.7454], ["O", "8f", 0.0794, 0.1899, 0.8019]], "relaxed_in": "r²SCAN", "starting_structure": "a measured one from the Crystallography Open Database"}, "values": {"band_gap_by_QSGW_in_eV": 9.39, "least_direct_gap_by_QSGW_in_eV": 9.71}, "notes_on_the_results": {"notes": ["Band gap by QSGW: 9.39 eV, indirect, from Z to Γ. The least direct gap is 9.71 eV, at Γ.", "Between the two edge states HSE06 gives a gap of 6.32 eV, one step of GW from it gives 8.18 and QSGW gives 9.39."], "on_the_method": {"caveats": ["The numerical error is about ±0.15 eV, its largest part from the first step's extrapolations."], "uncertainty_of_the_calculation": {"band gap": "0.15 eV"}}}, "run_times": {"this_calculation": ["Our DFT code, G₀W₀@HSE06 quasiparticle energies with their ground state (24 atoms, 8 k-points, 833 bands, 100 eV screening cutoff): 2.6 min on 4 vCPUs (Intel Xeon).", "Our DFT code, G₀W₀@HSE06 quasiparticle energies with their ground state (24 atoms, 16 k-points, 833 bands, 100 eV screening cutoff): 2.0 min on 16 vCPUs (Intel Xeon).", "Our DFT code, G₀W₀@r²SCAN quasiparticle energies with their ground state (24 atoms, 2 k-points, 833 bands, 100 eV screening cutoff): 12 s on 4 vCPUs (AMD EPYC).", "Our DFT code, G₀W₀@r²SCAN quasiparticle energies with their ground state, 2 runs (24 atoms, 2 k-points): 92 s (890 bands, 105 eV screening cutoff) and 20 min (1,676 bands, 165 eV screening cutoff) on 4 vCPUs (AMD EPYC).", "Our DFT code, G₀W₀@r²SCAN quasiparticle energies with their ground state (24 atoms, 2 k-points, 3,236 bands, 260 eV screening cutoff): 21 min on 16 vCPUs (Intel Xeon).", "Our DFT code, r²SCAN single point with band energies, 2 runs (24 atoms, 24 k-points): 7 s (bands at 2 k-points) and 16 s (bands at 1 k-point) on 4 vCPUs."]}}